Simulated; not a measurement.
{"formula": "FeCoAlGe", "space_group": "P4mm", "property": "magnetic ground state among collinear orders", "method": {"name": "r²SCAN", "program": "dft", "known_error": "On metals of V to Ni other than oxides and halides in our tests, it told rightly whether a magnet has a net moment or is an antiferromagnet in 82 of 96, made strong magnets' net moments 14% too large on average, and gave moments to 13 of 22 that have no magnetic order. Its competing phases and elements may have used any of our builds. Put on one zero, their energies agreed within 0.13 meV per atom in nine of ten, but about one magnetic run in fifty ended in another state."}, "notes": ["The moments are spins alone, and a site's is that within a sphere whose radius is about 0.4 of its atom's shortest bond.", "The polarisation is averaged over about 0.1 eV.", "Moments that are too large can reverse the polarisation's sign, as they do in iron.", "r²SCAN puts the magnetic metals Cr, Fe and Co too low in energy beside many of their compounds, so one that has been made can seem unstable, most of all where that element is among its competing phases.", "In our tests r²SCAN made most magnetic metals' net moments too large, a few by over half. A weak moment can be several times too large, and even a large one may not be real."], "caution": "Some of these results are doubtful; see the notes after them.", "structure": {"cell": {"a": 2.865, "c": 5.592}, "sites": [["Fe", "1a", 0, 0, 0], ["Co", "1a", 0, 0, 0.4821], ["Al", "1b", 0.5, 0.5, 0.7424], ["Ge", "1b", 0.5, 0.5, 0.2351]], "relaxed_in": "r²SCAN", "starting_structure": "a calculated one from the Alexandria database"}, "values": {"magnetic_order": "ferromagnetic", "kind_of_order_is_decided_in_this_method": true, "net_moment_μB_per_formula_unit": 0.37, "magnetisation_T": 0.095, "site_moments_μB": {"Fe": -0.21, "Co": 0.67}, "spin_polarisation_at_fermi_level_percent": 26, "list_of_orders": [{"order": "parallel spins", "energy_meV_per_magnetic_atom": 0}, {"order": "spins opposed in none of the Co–Co pairs at 2.86 Å and all at 5.59 Å (0.1 μB on Fe)", "energy_meV_per_magnetic_atom": 10.1}, {"order": "spins opposed in all of the Co–Fe pairs at 2.70 Å, 1/4 of the Fe–Fe pairs at 2.86 Å, 1/4 of the Co–Co pairs at 2.86 Å and none at 5.59 Å", "energy_meV_per_magnetic_atom": 28}]}, "ground_state": {"method": "r²SCAN", "program": "dft", "energy_above_hull_meV_per_atom": 178}, "notes_on_the_results": {"notes": ["By their coarse meshes of k-points, the list's energies can be several meV off.", "This is the lowest state found from 19 collinear starts. The list's distances and energies, per Co, are from rougher runs with fewer k-points, on the structure relaxed from parallel spins. With the full k-points, and relaxed only where that promised a gain, the best other state lies 8.9 meV per Co higher. The list leaves out further states, from +36 up."]}}